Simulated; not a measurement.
{"formula": "ZnSb", "space_group": "Pbca", "property": "point defect", "of": {"defect": "Sn on Sb's site"}, "method": {"name": "HSE06 supercell at one k-point, with the atoms held where r²SCAN left them after a search in PBEsol, and corrected for its size", "program": "VASP 6.6.1, with our DFT code for the band gap and the permittivities, and pydefect 0.10.1 for the correction", "known_error": "Only two deep acceptors' levels were checked, which were 0.06 and 0.13 eV deeper than measured."}, "notes": ["Charges from +1 to −1 were calculated, in a supercell of 48 atoms whose images lie 9.9 Å apart. There, at one mean-value k-point, away from Γ, VASP relaxed eight defect structures with PBEsol, and then, with r²SCAN, the best at each charge that the defect held. A relaxation stops, often at its first step in the second functional, once it is predicted to gain under 4 meV more in the first or 8 meV in the second, and that gain is counted. One that runs out of steps may have up to 50 meV left. The size correction (after Kumagai and Oba) uses a static permittivity of 24 to 30 by axis.", "Only the nearest neighbours are listed, so longer bonds may be left out.", "A shallow level's depth isn't the hybrid's own, since the model takes its mass and permittivity from the study in r²SCAN."], "caution": "Some of these results are doubtful; see the notes after them.", "values": {"host_band_gap_eV": 0.62, "stable_charges": [0, -1], "transition_levels": [{"charges": "0/-1", "above_valence_band_eV": 0.0, "below_conduction_band_eV": 0.62, "kind": "shallow acceptor"}]}, "structure": {"cell": {"a": 6.218, "b": 7.732, "c": 8.136}, "sites": [["Zn", "8c", 0.0366, 0.1041, 0.1267], ["Sb", "8c", 0.1416, 0.5832, 0.8913]], "relaxed_in": "r²SCAN", "starting_structure": "a measured one from the Crystallography Open Database"}, "ground_state": {"method": "r²SCAN", "program": "our DFT code", "energy_above_hull_meV_per_atom": 1, "magnetic_order": "none"}, "notes_on_the_results": {"notes": ["VASP then ran HSE06 on two of the defect's structures and on the perfect cell, with the atoms held. Those are the states that were stable in r²SCAN or might become so, and the hybrid hasn't tested any other charge. The valence-band top is the perfect cell's highest level, moved by r²SCAN's step from its k-point to the true top, and the gap of 0.6 eV is HSE06's by our DFT code. These values leave out spin–orbit coupling, which narrows the ground state's gap by 0.02 eV.", "As the Fermi level rises through the gap, the defect's charge goes from 0 to −1. (0/−1) is shallow: no deeper state of its hole was found, and a hydrogen-like model with a calculated band mass of 0.21 free-electron masses binds it by under 0.01 eV. No positive state was found to be stable in the gap.", "Counting from the valence-band top, the study from r²SCAN's energies, in the same gap, has (0/−1) shallow, under 0.01 eV from the valence-band top by a hydrogen-like model.", "At a charge of −1, it has 4 Zn at 2.62 to 2.77 Å and 1 Sb at 2.84 Å, where Sb had 4 Zn at 2.66 to 2.85 Å and 1 Sb at 2.81 Å.", "In HSE06 some of the charge is in a band at a charge of 0, so that state is left out.", "These further numbers aren't settled. A state at a charge of 0 isn't counted, since some of the charge is in a band. If it is counted, then by HSE06's own states, at 0 and −1, (0/−1) lies 0.06 eV above the valence-band top. The energy of so spread a hole depends on the cell. At its one k-point, the perfect crystal's highest filled level lies 0.23 eV below the valence-band top, and the hole gains up to 0.11 eV by exchange with itself.", "Another form of this crystal is 2 meV per atom lower, so this one may be unstable to a distortion that this supercell can't hold.", "The remaining notes are on the crystal's structure and ground state.", "In r²SCAN, a gap as narrow as this crystal's is often half the real one, or less."]}, "run_times": {"this_property": ["Our DFT code, r²SCAN single point (16 atoms, 24 k-points): 13 s on 4 vCPUs (AMD EPYC).", "Our DFT code, HSE06 single point with band energies (16 atoms, 54 k-points, bands at 8 k-points): 8.9 min on 16 vCPUs (AMD EPYC).", "Our DFT code, r²SCAN single point with band energies (16 atoms, 54 k-points, bands at 4 k-points): 18 s on 4 vCPUs (AMD EPYC).", "Our DFT code, r²SCAN DFPT Γ-point phonons, permittivity and Born charges with their ground state (16 atoms, 96 k-points, 8×8×8 k-mesh for the density and further k-points of its own for the field's response): 6.2 min on 16 vCPUs (AMD EPYC).", "pydefect, finite-size charge corrections, 8 runs: 2 s each on 4 vCPUs, summing to 16 s.", "Its runs, timed or not, include those on the perfect crystal, and the semilocal search for the defect's structures."]}}